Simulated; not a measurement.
{"formula": "MnSeO4", "space_group": "Pnma", "property": "infrared spectrum", "method": {"name": "r²SCAN+U (U = 1.7 eV on Mn), from the harmonic vibrations at Γ and the Born charges, with those charges from Berry phases, and with the electronic permittivity in HSE06", "program": "dft", "known_error": "In our tests of r²SCAN on 200 measured infrared and Raman lines of 41 crystals, half of the frequencies were within 1.6% and nine in ten within 7%, soft ones worst, but no intensity was compared with a measurement; none of those tests was on a magnet."}, "notes": ["In our tests HSE06's electronic permittivity was 5% below the measured one in MnO, and 7 to 25% below PBEsol+U's in four oxides.", "By symmetry, the optical modes are 9Ag + 6B1g + 9B2g + 6B3g, seen in Raman spectra alone; 11B1u + 8B2u + 11B3u, seen in infrared spectra alone; and 9Au, seen in neither.", "Only a few kinds of bond are examined in naming a mode's motion, so it may also stretch others.", "The lines are at their harmonic, transverse frequencies. Stability away from Γ wasn't calculated. Intensities are areas, averaged over directions and for a mole of the formula as it's written. A relative one has the largest as 100, and is null where symmetry forbids the line. Brackets give the direction of the field that is absorbed. Only the main shares of the kinetic energy are given.", "The remaining notes are on the crystal's structure and ground state.", "In our tests on oxides of divalent Mn or Ni, the gap in r²SCAN with a U was mostly too narrow, by up to 1.8 eV.", "r²SCAN+U can choose the wrong magnetic order, or give one to a crystal that really has none."], "values": {"infrared_active_lines": 30, "strongest_line_cm-1": 785, "its_intensity_km_per_mol": 617, "total_intensity_km_per_mol": 2961, "highest_polar_longitudinal_frequency_cm-1": 946, "lines": [{"frequency_cm-1": 48, "symmetry": "B3u (∥ a)", "relative_intensity": 0, "raman_active": false, "kinetic_energy": "O 38%, Se 35%, Mn 26%", "motion": "shifts SeO₄ groups"}, {"frequency_cm-1": 66, "symmetry": "Au", "relative_intensity": null, "raman_active": false, "kinetic_energy": "Mn 86%"}, {"frequency_cm-1": 74, "symmetry": "B2u (∥ b)", "relative_intensity": 3, "raman_active": false, "kinetic_energy": "Mn 94%"}, {"frequency_cm-1": 83, "symmetry": "B3g", "relative_intensity": null, "raman_active": true, "kinetic_energy": "Se 55%, O 45%", "motion": "shifts SeO₄ groups"}, {"frequency_cm-1": 95, "symmetry": "Au", "relative_intensity": null, "raman_active": false, "kinetic_energy": "Mn 56%, O 33%"}, {"frequency_cm-1": 99, "symmetry": "B1u (∥ c)", "relative_intensity": 2, "raman_active": false, "kinetic_energy": "O 68%, Se 20%"}, {"frequency_cm-1": 107, "symmetry": "B1g", "relative_intensity": null, "raman_active": true, "kinetic_energy": "Se 52%, O 48%", "motion": "shifts SeO₄ groups"}, {"frequency_cm-1": 112, "symmetry": "Ag", "relative_intensity": null, "raman_active": true, "kinetic_energy": "Se 51%, O 49%", "motion": "shifts SeO₄ groups"}, {"frequency_cm-1": 117, "symmetry": "Au", "relative_intensity": null, "raman_active": false, "kinetic_energy": "Se 40%, O 39%, Mn 22%", "motion": "shifts SeO₄ groups"}, {"frequency_cm-1": 119, "symmetry": "B3u (∥ a)", "relative_intensity": 16, "raman_active": false, "kinetic_energy": "Mn 69%, O 28%"}, {"frequency_cm-1": 123, "symmetry": "Au", "relative_intensity": null, "raman_active": false, "kinetic_energy": "O 51%, Mn 49%"}, {"frequency_cm-1": 127, "symmetry": "B2u (∥ b)", "relative_intensity": 7, "raman_active": false, "kinetic_energy": "Mn 49%, O 45%"}, {"frequency_cm-1": 136, "symmetry": "B2g", "relative_intensity": null, "raman_active": true, "kinetic_energy": "O 66%, Se 34%", "motion": "shifts SeO₄ groups"}, {"frequency_cm-1": 139, "symmetry": "B1u (∥ c)", "relative_intensity": 1, "raman_active": false, "kinetic_energy": "O 39%, Mn 37%, Se 24%"}, {"frequency_cm-1": 149, "symmetry": "B2g", "relative_intensity": null, "raman_active": true, "kinetic_energy": "O 79%, Se 21%", "motion": "turns SeO₄ groups"}, {"frequency_cm-1": 153, "symmetry": "Ag", "relative_intensity": null, "raman_active": true, "kinetic_energy": "Se 56%, O 44%", "motion": "shifts SeO₄ groups"}, {"frequency_cm-1": 156, "symmetry": "B2u (∥ b)", "relative_intensity": 2, "raman_active": false, "kinetic_energy": "O 56%, Mn 41%"}, {"frequency_cm-1": 161, "symmetry": "B1u (∥ c)", "relative_intensity": 21, "raman_active": false, "kinetic_energy": "Mn 61%, O 32%"}, {"frequency_cm-1": 185, "symmetry": "B2u (∥ b)", "relative_intensity": 1, "raman_active": false, "kinetic_energy": "O 48%, Mn 45%"}, {"frequency_cm-1": 189, "symmetry": "Au", "relative_intensity": null, "raman_active": false, "kinetic_energy": "O 61%, Mn 38%"}, {"frequency_cm-1": 190, "symmetry": "B2g", "relative_intensity": null, "raman_active": true, "kinetic_energy": "Se 61%, O 39%", "motion": "shifts SeO₄ groups"}, {"frequency_cm-1": 191, "symmetry": "Ag", "relative_intensity": null, "raman_active": true, "kinetic_energy": "O 99%", "motion": "turns SeO₄ groups"}, {"frequency_cm-1": 192, "symmetry": "B3u (∥ a)", "relative_intensity": 3, "raman_active": false, "kinetic_energy": "O 81%", "motion": "turns SeO₄ groups"}, {"frequency_cm-1": 202, "symmetry": "B1g", "relative_intensity": null, "raman_active": true, "kinetic_energy": "O 99%", "motion": "turns SeO₄ groups"}, {"frequency_cm-1": 207, "symmetry": "B3g", "relative_intensity": null, "raman_active": true, "kinetic_energy": "O 97%", "motion": "turns SeO₄ groups"}, {"frequency_cm-1": 208, "symmetry": "B1u (∥ c)", "relative_intensity": 1, "raman_active": false, "kinetic_energy": "Mn 78%, O 21%"}, {"frequency_cm-1": 231, "symmetry": "B3u (∥ a)", "relative_intensity": 12, "raman_active": false, "kinetic_energy": "Mn 87%", "motion": "stretches Mn–O"}, {"frequency_cm-1": 244, "symmetry": "B3g", "relative_intensity": null, "raman_active": true, "kinetic_energy": "O 100%", "motion": "turns SeO₄ groups"}, {"frequency_cm-1": 257, "symmetry": "B3u (∥ a)", "relative_intensity": 9, "raman_active": false, "kinetic_energy": "Mn 55%, O 38%"}, {"frequency_cm-1": 269, "symmetry": "B1u (∥ c)", "relative_intensity": 3, "raman_active": false, "kinetic_energy": "Mn 59%, O 25%, Se 16%"}, {"frequency_cm-1": 278, "symmetry": "B1g", "relative_intensity": null, "raman_active": true, "kinetic_energy": "O 89%", "motion": "turns SeO₄ groups"}, {"frequency_cm-1": 291, "symmetry": "Au", "relative_intensity": null, "raman_active": false, "kinetic_energy": "O 64%, Mn 35%", "motion": "stretches Mn–O"}, {"frequency_cm-1": 303, "symmetry": "B2u (∥ b)", "relative_intensity": 19, "raman_active": false, "kinetic_energy": "O 67%, Mn 33%", "motion": "stretches Mn–O"}, {"frequency_cm-1": 316, "symmetry": "Ag", "relative_intensity": null, "raman_active": true, "kinetic_energy": "O 92%", "motion": "bends SeO₄ groups"}, {"frequency_cm-1": 341, "symmetry": "B2g", "relative_intensity": null, "raman_active": true, "kinetic_energy": "O 95%", "motion": "bends SeO₄ groups"}, {"frequency_cm-1": 342, "symmetry": "B1u (∥ c)", "relative_intensity": 0, "raman_active": false, "kinetic_energy": "O 78%", "motion": "bends SeO₄ groups"}, {"frequency_cm-1": 348, "symmetry": "B3u (∥ a)", "relative_intensity": 0, "raman_active": false, "kinetic_energy": "O 61%, Se 20%, Mn 19%", "motion": "bends SeO₄ groups"}, {"frequency_cm-1": 375, "symmetry": "B1g", "relative_intensity": null, "raman_active": true, "kinetic_energy": "O 96%", "motion": "bends SeO₄ groups"}, {"frequency_cm-1": 380, "symmetry": "Ag", "relative_intensity": null, "raman_active": true, "kinetic_energy": "O 81%, Se 19%", "motion": "bends SeO₄ groups"}, {"frequency_cm-1": 381, "symmetry": "B2u (∥ b)", "relative_intensity": 0, "raman_active": false, "kinetic_energy": "O 94%", "motion": "bends SeO₄ groups"}, {"frequency_cm-1": 381, "symmetry": "B1u (∥ c)", "relative_intensity": 24, "raman_active": false, "kinetic_energy": "O 71%, Se 25%", "motion": "bends SeO₄ groups"}, {"frequency_cm-1": 382, "symmetry": "B3u (∥ a)", "relative_intensity": 18, "raman_active": false, "kinetic_energy": "O 76%, Se 20%", "motion": "bends SeO₄ groups"}, {"frequency_cm-1": 383, "symmetry": "Au", "relative_intensity": null, "raman_active": false, "kinetic_energy": "O 87%", "motion": "bends SeO₄ groups"}, {"frequency_cm-1": 386, "symmetry": "B2g", "relative_intensity": null, "raman_active": true, "kinetic_energy": "O 86%", "motion": "bends SeO₄ groups"}, {"frequency_cm-1": 387, "symmetry": "Ag", "relative_intensity": null, "raman_active": true, "kinetic_energy": "O 76%, Se 24%", "motion": "bends SeO₄ groups"}, {"frequency_cm-1": 393, "symmetry": "B3u (∥ a)", "relative_intensity": 0, "raman_active": false, "kinetic_energy": "O 76%, Se 20%", "motion": "bends SeO₄ groups"}, {"frequency_cm-1": 394, "symmetry": "B3g", "relative_intensity": null, "raman_active": true, "kinetic_energy": "O 98%", "motion": "bends SeO₄ groups"}, {"frequency_cm-1": 400, "symmetry": "B2g", "relative_intensity": null, "raman_active": true, "kinetic_energy": "O 77%, Se 23%", "motion": "bends SeO₄ groups"}, {"frequency_cm-1": 419, "symmetry": "B1u (∥ c)", "relative_intensity": 6, "raman_active": false, "kinetic_energy": "O 75%", "motion": "bends SeO₄ groups"}, {"frequency_cm-1": 456, "symmetry": "B3g", "relative_intensity": null, "raman_active": true, "kinetic_energy": "O 80%, Se 20%", "motion": "bends SeO₄ groups"}, {"frequency_cm-1": 466, "symmetry": "B2u (∥ b)", "relative_intensity": 35, "raman_active": false, "kinetic_energy": "O 74%, Se 20%", "motion": "bends SeO₄ groups"}, {"frequency_cm-1": 487, "symmetry": "B1g", "relative_intensity": null, "raman_active": true, "kinetic_energy": "O 89%", "motion": "bends SeO₄ groups"}, {"frequency_cm-1": 492, "symmetry": "Au", "relative_intensity": null, "raman_active": false, "kinetic_energy": "O 80%", "motion": "bends SeO₄ groups"}, {"frequency_cm-1": 778, "symmetry": "Ag", "relative_intensity": null, "raman_active": true, "kinetic_energy": "O 81%, Se 19%", "motion": "stretches Se–O antisymmetrically"}, {"frequency_cm-1": 784, "symmetry": "B1u (∥ c)", "relative_intensity": 32, "raman_active": false, "kinetic_energy": "O 88%", "motion": "stretches Se–O"}, {"frequency_cm-1": 785, "symmetry": "B3u (∥ a)", "relative_intensity": 100, "raman_active": false, "kinetic_energy": "O 81%, Se 19%", "motion": "stretches Se–O antisymmetrically"}, {"frequency_cm-1": 792, "symmetry": "B2g", "relative_intensity": null, "raman_active": true, "kinetic_energy": "O 89%", "motion": "stretches Se–O"}, {"frequency_cm-1": 804, "symmetry": "Ag", "relative_intensity": null, "raman_active": true, "kinetic_energy": "O 87%", "motion": "stretches Se–O"}, {"frequency_cm-1": 809, "symmetry": "B3u (∥ a)", "relative_intensity": 0, "raman_active": false, "kinetic_energy": "O 88%", "motion": "stretches Se–O"}, {"frequency_cm-1": 824, "symmetry": "B1u (∥ c)", "relative_intensity": 34, "raman_active": false, "kinetic_energy": "O 80%, Se 19%", "motion": "stretches Se–O antisymmetrically"}, {"frequency_cm-1": 849, "symmetry": "B2g", "relative_intensity": null, "raman_active": true, "kinetic_energy": "O 85%, Se 15%", "motion": "stretches Se–O"}, {"frequency_cm-1": 866, "symmetry": "Ag", "relative_intensity": null, "raman_active": true, "kinetic_energy": "O 92%", "motion": "stretches Se–O"}, {"frequency_cm-1": 874, "symmetry": "B1u (∥ c)", "relative_intensity": 42, "raman_active": false, "kinetic_energy": "O 91%", "motion": "stretches Se–O"}, {"frequency_cm-1": 883, "symmetry": "B3u (∥ a)", "relative_intensity": 16, "raman_active": false, "kinetic_energy": "O 89%", "motion": "stretches Se–O"}, {"frequency_cm-1": 890, "symmetry": "B2u (∥ b)", "relative_intensity": 71, "raman_active": false, "kinetic_energy": "O 81%, Se 19%", "motion": "stretches Se–O antisymmetrically"}, {"frequency_cm-1": 899, "symmetry": "Au", "relative_intensity": null, "raman_active": false, "kinetic_energy": "O 79%, Se 21%", "motion": "stretches Se–O antisymmetrically"}, {"frequency_cm-1": 905, "symmetry": "B3g", "relative_intensity": null, "raman_active": true, "kinetic_energy": "O 80%, Se 20%", "motion": "stretches Se–O antisymmetrically"}, {"frequency_cm-1": 908, "symmetry": "B2g", "relative_intensity": null, "raman_active": true, "kinetic_energy": "O 84%, Se 16%", "motion": "stretches Se–O antisymmetrically"}, {"frequency_cm-1": 923, "symmetry": "B1g", "relative_intensity": null, "raman_active": true, "kinetic_energy": "O 78%, Se 22%", "motion": "stretches Se–O antisymmetrically"}]}, "structure": {"cell": {"a": 9.292, "b": 7.007, "c": 4.998}, "sites": [["Mn", "4a", 0, 0, 0], ["Se", "4c", 0.181, 0.25, 0.4815], ["O", "4c", 0.1236, 0.25, 0.7954], ["O", "4c", 0.3603, 0.25, 0.4575], ["O", "8d", 0.1263, 0.0541, 0.3363]], "relaxed_in": "r²SCAN+U (U = 1.7 eV on Mn)", "starting_structure": "a measured one from the Crystallography Open Database"}, "ground_state": {"method": "r²SCAN+U", "program": "dft", "energy_above_hull_meV_per_atom": 61, "magnetic_order": "antiferromagnetic"}, "notes_on_the_results": {"notes": ["The Born charges, as means over directions and each element's atoms, are 2.62 for Mn, 3.60 for Se and −1.55 for O. A line's dipole needn't follow from the mean Born charges, since their principal values run from −2.69 to −0.93 for O."]}, "run_times": {"this_property": ["r²SCAN+U finite-difference Γ-point phonons with their ground state (24 atoms, 48 k-points, spin-polarised): 17 min on 16 vCPUs (AMD EPYC).", "r²SCAN+U single point with Berry-phase polarisation, 22 runs (24 atoms, 96 k-points, spin-polarised): 1.7 to 5.4 min each on 16 vCPUs, summing to 60 min.", "HSE06 single point (24 atoms, 18 k-points, spin-polarised): 48 s on 16 vCPUs (AMD EPYC).", "HSE06 DFPT permittivity and Born charges with their ground state (24 atoms, 18 k-points, spin-polarised): 15 min on 32 vCPUs (AMD EPYC).", "Together these used 29 vCPU-hours."]}}